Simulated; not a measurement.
{"formula": "MgRh3Ir2", "space_group": "C2/m", "property": "optical response and colour of a metal", "method": {"name": "r²SCAN", "program": "dft", "known_error": "In our tests on 21 metals, its reflectance near 633 nm missed the measured one by 4 percentage points in the median, but by 19 to 28 in copper, TiN and AuAl₂, and in an earlier test by 38 in VN."}, "notes": ["The spectrum is that of independent particles, without local fields or spin–orbit coupling. The free electrons' damping isn't calculated, but taken as 0.1 eV. The transitions between bands are smeared by 0.1 eV, and their lifetimes, which would smooth peaks and dips, are left out.", "A reflectance is a flat surface's at normal incidence, and the colour is that of its mirror reflection in daylight. They and ε are means over polarisations. The film is free-standing and has that mean ε, and the sunlight is AM1.5G. The sphere is far smaller than the wavelength, and a value for a range is a mean over photon energy.", "The lowest plasmon is taken as the first energy at which ε₁ rises through zero with an ε₂ under 2, or under 5 if that zero is sharp."], "structure": {"cell": {"a": 13.345, "b": 2.733, "c": 4.684, "beta": 95.77}, "sites": [["Mg", "2a", 0, 0, 0], ["Rh", "2d", 0, 0.5, 0.5], ["Rh", "4i", 0.3307, 0, 0.1114], ["Ir", "4i", 0.1663, 0, 0.3959]], "relaxed_in": "r²SCAN", "starting_structure": "a calculated one from the Alexandria database"}, "values": {"unscreened_plasma_energy_of_free_electrons_eV": 5.21, "least_unscreened_plasma_energy_over_polarisations_eV": 3.03, "polarisation_of_plasmon_and_onset": "in the direction in which the crystal conducts best", "lowest_plasmon_eV": null, "interband_onset_eV": null, "reflectance_percent": {"450 nm": 70, "550 nm": 71, "633 nm": 73, "650 nm": 73}, "permittivity_at_633_nm": {"ε1": -18, "ε2": 33}, "interband_ε2": {"0.5 eV": 132, "0.75 eV": 106, "1 eV": 101, "1.25 eV": 69, "1.5 eV": 45, "2 eV": 32, "3 eV": 16, "5 eV": 5.9}, "plasmonic_quality_−ε1/ε2_at_633_nm": 0.56, "colour_CIELAB": {"L*": 88, "a*": 0, "b*": 1, "C*": 1}, "sunlight_absorbed_by_an_opaque_piece_percent": 25, "daylight_through_a_10_nm_film_percent": 12, "width_of_hyperbolic_range_eV": 0.0, "absorption_of_a_small_sphere_in_water_um2_per_um3": {"400 to 700 nm": 9.3, "700 to 1350 nm": 2.1}, "mean_interband_ε2_from_800_to_2500_nm": 89}, "ground_state": {"method": "r²SCAN", "program": "dft", "energy_above_hull_meV_per_atom": 58, "magnetic_order": "none"}, "notes_on_the_results": {"notes": ["The free electrons' plasma energy is 5.21 eV (6.6 along b, 5.4 along c and 3.0 perpendicular to the bc plane). The plasmon is given for light polarised in the direction in which the crystal conducts best. That polarisation's ε₁ first rises through zero at 9.08 eV, but with an ε₂ of 2.8 that is too damped to count as a plasmon. With such a loss a zero counts only if its width is under a fifth of its energy, and this one's width is 5.31 eV. That polarisation has no plasmon up to 24 eV.", "For light polarised in the direction in which the crystal conducts best, the ε₂ of the transitions between bands is already over 1 at 0.3 eV, the lowest energy that is looked at, so no onset is given.", "At 633 nm, depending on the polarisation, the reflectance runs from 71 to 74%, a contrast of 3 points.", "The absorption of a small sphere of it in water has no strong, clear peak between 0.5 and 5 eV, but rises to 86 μm² per μm³ by 5 eV. The sphere's plasmon needs ε₁ near −3.5 and a small ε₂.", "From 0.3 eV, the lowest energy that is looked at, to 0.96 eV, ε₁ is negative for one polarisation and positive for another. But to count as hyperbolic it has to be larger in size than ε₂ in both, and no such range is 0.05 eV wide. Within that stretch it comes nearest at 0.40 eV, where ε is −209 + 197i along b and 91 + 149i nearly perpendicular to the bc plane."]}, "run_times": {"this_property": ["r²SCAN single point with independent-particle optics (6 atoms, 800 k-points, 400-point k-mesh for the optics, 102 bands, k·p interpolation between the k-points): 2.4 min on 4 vCPUs (AMD EPYC)."]}}